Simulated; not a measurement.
{"formula": "UPu2N4", "space_group": "Pbam", "property": "plasma frequency and Fermi velocity", "method": {"name": "r²SCAN", "program": "The DFT code and BoltzTraP2 26.3.1", "known_error": "In our tests on 28 metals, its plasma frequencies missed the measured ones by 13% in the median and were mostly too high, most of all in the magnets Fe and FeSn, at 1.7 and 2.6 times the measured."}, "notes": ["BoltzTraP2 interpolated the bands from 456 irreducible k-points. The sums over the Fermi surface are at 300 K, without spin–orbit coupling. The plasma frequency is Drude's, unscreened. All electrons are taken to have one mean free path λ, which isn't calculated. Correlations that make electrons heavier are left out.", "In reality an actinide's 5f bands are much changed by spin–orbit coupling and by correlation, which are left out, so these figures are only a rough guide wherever those bands reach the Fermi level.", "These are the figures of the magnetic order that is given, and can change much with that order.", "The remaining notes are on the crystal's structure and ground state.", "A partly filled 5f shell has several states in r²SCAN, and a calculation can end in one that is up to 0.1 eV per atom above the lowest, with another gap and another ranking of the magnetic orders. In our tests, r²SCAN's volumes for metals with moments on uranium, plutonium or americium ran from 6% too small to 15% too large. In our tests against measurement, r²SCAN bound U₂N₃ too strongly, by 0.12 to 0.15 eV per atom, though it had UN's formation energy right.", "The ground state's moments on uranium and plutonium are the spins alone, without the orbital moments that spin–orbit coupling brings. The real moments on uranium and plutonium, and their order, may be quite different, and in many such metals they vanish.", "r²SCAN can give a metal moments that are too large, or that the real one lacks, and can choose the wrong order."], "caution": "The crystal's structure or ground state is in some doubt; see the notes after the results.", "values": {"plasma_frequency_eV": 0.98, "rms_fermi_velocity_1e5_m_per_s": 0.8, "resistivity_times_mean_free_path_1e-16_ohm_m2": 43.4, "lowest_plasma_frequency_eV": 0.7, "highest_plasma_frequency_eV": 1.15, "resistivity_times_mean_free_path_along_best_axis_1e-16_ohm_m2": 31.7, "resistivity_times_mean_free_path_along_worst_axis_1e-16_ohm_m2": 78.3, "spin_polarisation_of_current_percent": 100}, "structure": {"cell": {"a": 5.826, "b": 10.021, "c": 3.539}, "sites": [["U", "2a", 0, 0, 0], ["Pu", "4h", 0.0544, 0.3247, 0.5], ["N", "4g", 0.1474, 0.8071, 0], ["N", "4h", 0.2348, 0.0398, 0.5]], "relaxed_in": "r²SCAN", "starting_structure": "a calculated one from the Alexandria database"}, "ground_state": {"method": "r²SCAN", "program": "dft", "energy_above_hull_meV_per_atom": 0, "magnetic_order": "ferromagnetic"}, "notes_on_the_results": {"notes": ["The plasma frequency is 1.15 eV along c, 1.04 along a and 0.70 along b, with a root mean square of 0.98.", "The resistivity times λ is 31.7 × 10⁻¹⁶ Ω m² along c, 40.2 along a and 78.3 along b, with a harmonic mean of 43.4.", "The mean plasma frequency is 0.98 eV for the majority spin and 0.00 eV for the minority spin, which add in squares. In these sums the two spins have 0.86 and 0.00 states per eV and atom. With one relaxation time, the current's spin polarisation is 100%, in favour of the majority spin.", "The remaining notes are on the crystal's structure and ground state.", "DFT can miss strong correlation in the 5f bands of uranium and plutonium, so the real states at the Fermi level may be quite different."]}, "run_times": {"this_property": ["r²SCAN single point with band energies, 6 runs (14 atoms, 440 k-points, spin-polarised): from 1.8 min (bands at 78 k-points) to 2.8 min (bands at 320 k-points) on 16 vCPUs (Intel Xeon), summing to 14 min.", "BoltzTraP2, band interpolation and Boltzmann transport, 3 runs (14 atoms, 17 bands): from 6 s (78 irreducible k-points) to 9 s (456 irreducible k-points) on 4 vCPUs (AMD EPYC), summing to 21 s.", "Together these used 3.6 vCPU-hours."]}}